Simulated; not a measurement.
{"material": "amorphous Zr₀.₇Y₀.₃O₁.₈₅ on Si", "family": "amorphous insulators on silicon, germanium and other cubic channels", "design": {"channel": "Si", "host": "Zr", "guest": "Y", "share": 0.3, "nitrogen": 0}, "what": "one cell of amorphous Zr₀.₇Y₀.₃O₁.₈₅", "formula": "Y10Zr24O63", "method": "Quenched from the melt with the learned potential PET-MAD, which also gave the vibrations, and relaxed with its cell in r²SCAN (our DFT code). The gap with vibrations is from one snapshot, so its difference from the gap at rest is noisy. A gap is at Γ. It passes over one filled level for every 20 anions, and up to as many empty ones that are spread over fewer than ten atoms. The optical permittivity is from r²SCAN in VASP.", "check_against_measurements": {"summary": "This method failed its check, against internal photoemission from one group on 12 channels and photoemission from seven groups on silicon. Between channels, a change in the insulator's conduction edge over the channel's valence edge was 0.68 eV off (root mean square), where 0.5 was allowed and predicting no change gives 0.70. A change of insulator was 0.69 eV off for electrons, against 0.64, and 0.87 for holes, against 0.92. Without silica, both were about twice as far off as predicting no change. Against internal photoemission, the conduction edges of insulators other than silica lay 0.5 eV too low on silicon, on average, and 0.5 eV too high on germanium. Barriers for holes were 0.7 eV too high on average, and Al₂O₃'s and HfO₂'s on silicon 0.9 to 2.3 eV too high. Nine of the alloy channels weren't compared, SiGe among them. The channel's gap, which the barrier for electrons subtracts, is unchecked, as are the density, the permittivity and the bonds.", "properties": {}}, "caveats": ["By our own rule, a cell is partly crystallised if its cations' strongest Bragg peak is over half a perfect crystal's. Glassy ones have 0.15 to 0.4 of it, and some lie between.", "The hybrid's gaps of these glasses can miss those of real films by about 2 eV either way. Silica's is 9.9 eV against a measured 8.9 (Afanas'ev and Stesmans, 2000)."], "quench_ps": 14.1, "partly_crystallised": true, "density_g_cm3": 5.182, "optical_permittivity_zz": 4.272, "gap_ev": {"r2scan": 4.272, "hse06": 5.338, "dielectric_dependent_pbe0": 5.955, "dielectric_dependent_pbe0_with_vibrations": 5.87}, "cations": {"Y": {"anions_around": 7.0, "median_bond_angstrom": 2.328}, "Zr": {"anions_around": 6.25, "median_bond_angstrom": 2.122}}, "largest_force_left_ev_angstrom": 0.038, "structure_from_learned_potential": {"lattice_angstrom": [[10.954, 0.0, 0.0], [0.0, 10.954, 0.0], [0.0, 0.0, 10.954]], "sites_fractional": [["Zr", 0.217, 0.6689, 0.2607], ["O", 0.6878, 0.1189, 0.0727], ["Zr", 0.899, 0.5871, 0.6834], ["O", 0.5799, 0.3597, 0.0604], ["O", 0.7421, 0.2125, 0.5859], ["O", 0.977, 0.1371, 0.4947], ["Y", 0.9715, 0.4668, 0.2202], ["Y", 0.6858, 0.2803, 0.2236], ["Zr", 0.3703, 0.2511, 0.6298], ["Zr", 0.8038, 0.7181, 0.1174], ["Zr", 0.453, 0.9501, 0.7412], ["Zr", 0.8729, 0.8407, 0.8569], ["Zr", 0.4271, 0.4536, 0.1119], ["O", 0.6768, 0.5981, 0.043], ["O", 0.835, 0.9031, 0.5765], ["O", 0.3001, 0.8783, 0.627], ["O", 0.6255, 0.8997, 0.4434], ["O", 0.1449, 0.5465, 0.1334], ["Y", 0.0685, 0.9347, 0.1673], ["O", 0.1876, 0.7758, 0.1007], ["O", 0.1547, 0.844, 0.3357], ["O", 0.916, 0.5716, 0.043], ["O", 0.5891, 0.6471, 0.4522], ["O", 0.9525, 0.2124, 0.7244], ["Zr", 0.2497, 0.177, 0.9447], ["O", 0.2346, 0.2833, 0.7681], ["Zr", 0.1437, 0.8053, 0.7082], ["O", 0.8986, 0.8606, 0.2592], ["O", 0.0691, 0.2346, 0.9454], ["Zr", 0.5659, 0.1882, 0.9446], ["O", 0.8293, 0.6626, 0.5134], ["O", 0.4641, 0.0933, 0.6107], ["O", 0.6482, 0.5009, 0.809], ["O", 0.0772, 0.919, 0.5539], ["O", 0.3066, 0.0257, 0.843], ["Zr", 0.307, 0.8799, 0.9853], ["O", 0.3014, 0.6344, 0.4235], ["O", 0.5573, 0.8046, 0.6899], ["O", 0.4737, 0.3032, 0.7931], ["O", 0.1482, 0.5012, 0.8701], ["Zr", 0.7609, 0.4535, 0.9658], ["O", 0.4265, 0.5631, 0.9533], ["O", 0.0136, 0.4265, 0.6176], ["O", 0.732, 0.8137, 0.9669], ["Y", 0.6112, 0.0957, 0.4689], ["O", 0.771, 0.4534, 0.5895], ["O", 0.3383, 0.3645, 0.2622], ["Y", 0.4393, 0.4877, 0.4202], ["O", 0.2078, 0.0298, 0.0561], ["O", 0.9625, 0.8021, 0.0253], ["Zr", 0.9015, 0.2937, 0.5204], ["O", 0.041, 0.9332, 0.7819], ["O", 0.6696, 0.8322, 0.1985], ["O", 0.0648, 0.6094, 0.3533], ["O", 0.4151, 0.1415, 0.0459], ["O", 0.8235, 0.6027, 0.2693], ["O", 0.057, 0.6766, 0.5999], ["Zr", 0.2425, 0.9661, 0.4676], ["O", 0.8281, 0.3689, 0.3613], ["O", 0.8966, 0.4565, 0.8269], ["O", 0.405, 0.6119, 0.2169], ["O", 0.7731, 0.7153, 0.7441], ["Zr", 0.0878, 0.6494, 0.9822], ["O", 0.3976, 0.9416, 0.3741], ["Zr", 0.7701, 0.9935, 0.198], ["Zr", 0.3296, 0.4622, 0.8357], ["Zr", 0.3868, 0.0575, 0.2138], ["O", 0.5709, 0.0572, 0.8284], ["Y", 0.5906, 0.6918, 0.8752], ["Zr", 0.2189, 0.2626, 0.3643], ["O", 0.7199, 0.2777, 0.8665], ["Y", 0.5106, 0.787, 0.3048], ["O", 0.839, 0.3394, 0.0933], ["Y", 0.9746, 0.786, 0.4334], ["O", 0.292, 0.3661, 0.4991], ["Y", 0.8724, 0.1603, 0.9479], ["O", 0.2168, 0.0894, 0.2892], ["O", 0.4559, 0.8381, 0.8961], ["Zr", 0.6505, 0.3505, 0.6986], ["O", 0.4116, 0.8899, 0.1439], ["O", 0.5152, 0.1563, 0.2989], ["O", 0.0689, 0.3545, 0.3702], ["O", 0.9191, 0.0493, 0.1045], ["O", 0.3145, 0.3496, 1.0], ["O", 0.3197, 0.524, 0.6699], ["Zr", 0.6873, 0.7839, 0.5668], ["O", 0.9942, 0.6941, 0.8137], ["O", 0.2467, 0.1448, 0.5195], ["O", 0.7565, 0.1139, 0.3254], ["Zr", 0.9435, 0.0344, 0.6477], ["Zr", 0.7329, 0.5276, 0.4079], ["Y", 0.1652, 0.5256, 0.5231], ["O", 0.217, 0.756, 0.872], ["O", 0.8339, 0.0144, 0.8145], ["O", 0.5973, 0.4436, 0.3066], ["O", 0.5218, 0.3444, 0.5592], ["Zr", 0.0514, 0.3492, 0.7959]]}, "structure_after_r2scan": {"lattice_angstrom": [[11.131, -0.282, -0.293], [-0.282, 10.818, -0.088], [-0.293, -0.088, 10.891]], "sites_fractional": [["Zr", 0.2168, 0.6709, 0.2667], ["O", 0.6882, 0.1154, 0.0635], ["Zr", 0.9013, 0.5863, 0.6831], ["O", 0.5855, 0.3567, 0.0535], ["O", 0.723, 0.2136, 0.5803], ["O", 0.955, 0.1341, 0.4902], ["Y", 0.9674, 0.4658, 0.224], ["Y", 0.6843, 0.2744, 0.2192], ["Zr", 0.3605, 0.2506, 0.6288], ["Zr", 0.8161, 0.719, 0.1227], ["Zr", 0.4545, 0.9397, 0.7369], ["Zr", 0.883, 0.8422, 0.8621], ["Zr", 0.4432, 0.453, 0.123], ["O", 0.6831, 0.5983, 0.0434], ["O", 0.8447, 0.8951, 0.5718], ["O", 0.3014, 0.8626, 0.6238], ["O", 0.6184, 0.8973, 0.459], ["O", 0.1378, 0.5459, 0.1394], ["Y", 0.0738, 0.9412, 0.1683], ["O", 0.1977, 0.7783, 0.1054], ["O", 0.1607, 0.8461, 0.3423], ["O", 0.9148, 0.5749, 0.0452], ["O", 0.593, 0.643, 0.453], ["O", 0.9421, 0.215, 0.7154], ["Zr", 0.2491, 0.1728, 0.9361], ["O", 0.2277, 0.2827, 0.7649], ["Zr", 0.1453, 0.8127, 0.7137], ["O", 0.9044, 0.8605, 0.2548], ["O", 0.0705, 0.2285, 0.9389], ["Zr", 0.5629, 0.1882, 0.9376], ["O", 0.8309, 0.6617, 0.5145], ["O", 0.4357, 0.0839, 0.5979], ["O", 0.6489, 0.5034, 0.808], ["O", 0.0859, 0.9288, 0.5585], ["O", 0.3066, 0.0168, 0.8354], ["Zr", 0.3162, 0.8825, 0.9848], ["O", 0.304, 0.6305, 0.4276], ["O", 0.5633, 0.8002, 0.6952], ["O", 0.4673, 0.3, 0.7935], ["O", 0.1537, 0.5003, 0.8794], ["Zr", 0.763, 0.4548, 0.9647], ["O", 0.4373, 0.5622, 0.9638], ["O", 0.0087, 0.4304, 0.6186], ["O", 0.7465, 0.8255, 0.9776], ["Y", 0.5898, 0.0927, 0.4625], ["O", 0.7645, 0.4541, 0.5906], ["O", 0.3354, 0.3633, 0.2617], ["Y", 0.437, 0.4888, 0.4185], ["O", 0.214, 0.0287, 0.0534], ["O", 0.9761, 0.803, 0.0294], ["Zr", 0.8857, 0.2875, 0.527], ["O", 0.046, 0.9367, 0.7898], ["O", 0.6741, 0.8238, 0.2051], ["O", 0.0661, 0.6139, 0.3564], ["O", 0.4196, 0.131, 0.0354], ["O", 0.8262, 0.6021, 0.2731], ["O", 0.0592, 0.6788, 0.6025], ["Zr", 0.255, 0.9698, 0.4741], ["O", 0.8194, 0.3683, 0.363], ["O", 0.8994, 0.4536, 0.8285], ["O", 0.4071, 0.6135, 0.2234], ["O", 0.7785, 0.7152, 0.7483], ["Zr", 0.0917, 0.6503, 0.9864], ["O", 0.4042, 0.9575, 0.3727], ["Zr", 0.7693, 0.9897, 0.1863], ["Zr", 0.3297, 0.4621, 0.8439], ["Zr", 0.3811, 0.0657, 0.2105], ["O", 0.5735, 0.0649, 0.8074], ["Y", 0.5948, 0.6947, 0.8816], ["Zr", 0.2101, 0.266, 0.3592], ["O", 0.7178, 0.2786, 0.8624], ["Y", 0.5139, 0.7926, 0.3027], ["O", 0.8388, 0.3385, 0.0934], ["Y", 0.9774, 0.7857, 0.4333], ["O", 0.2877, 0.3714, 0.4996], ["Y", 0.8682, 0.1622, 0.9473], ["O", 0.2149, 0.0898, 0.2843], ["O", 0.4611, 0.8395, 0.8978], ["Zr", 0.6448, 0.351, 0.6959], ["O", 0.4206, 0.8973, 0.1464], ["O", 0.512, 0.1727, 0.2918], ["O", 0.0668, 0.3569, 0.3655], ["O", 0.922, 0.0522, 0.1037], ["O", 0.3218, 0.3422, 0.0034], ["O", 0.3156, 0.528, 0.6813], ["Zr", 0.6899, 0.7794, 0.5734], ["O", 0.9981, 0.6956, 0.8168], ["O", 0.228, 0.1496, 0.5158], ["O", 0.7378, 0.1015, 0.3182], ["Zr", 0.9505, 0.0315, 0.6463], ["Zr", 0.7302, 0.5269, 0.4042], ["Y", 0.1651, 0.5271, 0.5274], ["O", 0.2213, 0.7525, 0.8753], ["O", 0.8406, 0.0107, 0.8086], ["O", 0.5873, 0.4445, 0.2913], ["O", 0.5111, 0.3423, 0.5582], ["Zr", 0.0496, 0.3516, 0.7979]]}, "run_times": ["r²SCAN and HSE06 on the channel's crystal in our DFT code (8 atoms): 26 s on 16 vCPUs (Intel Xeon).", "melt, quench and vibrations of the glass with PET-MAD, 6 runs (97 atoms): 1,928 to 1,986 s each on 4 vCPUs (AMD EPYC).", "r²SCAN relaxation of the glass in our DFT code, 6 runs (97 atoms): 87 to 364 s each on 16 vCPUs (AMD EPYC, Intel Xeon).", "levels of the glass in our DFT code, once with HSE06 and twice with dielectric-dependent PBE0, 6 runs (97 atoms): 186 to 723 s each on 16 vCPUs (AMD EPYC, Intel Xeon).", "melt and quench of the insulator on the channel with PET-MAD, 10 runs (218 atoms): 582 to 1,185 s each on 16 vCPUs (AMD EPYC, Intel Xeon).", "r²SCAN relaxation of the stack in our DFT code, 10 runs (218 atoms): 94 to 195 s each on 16 vCPUs (AMD EPYC, Intel Xeon)."]}